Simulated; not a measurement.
{"formula": "YNiRuSi2", "space_group": "I-4m2", "property": "Mössbauer parameters", "of": {"nucleus": "99Ru"}, "method": {"name": "r²SCAN", "program": "dft", "known_error": "In our tests its isomer shifts missed 11 measured ones by 0.06 mm/s on average, of a range of 1.9."}, "notes": ["The parameters are for atoms at rest. Velocities are for the γ ray of 89.4 keV. The coupling is eQVzz, for the excited level's tabulated quadrupole moment Q of +231 mb (Stone, IAEA, INDC(NDS)-0833, 2021).", "The isomer shift is against Ru metal, from the density at the nucleus by a straight line that is fitted to the measured shifts of 11 sites. Four of those are complex ions, which we calculated in salts of our own choice. We haven't compared this nucleus's calculated couplings with measured ones."], "values": {"sites": {"Ru": {"isomer_shift_mm_per_s": -0.23, "quadrupole_coupling_mm_per_s": -0.3, "Vzz_1e21_V_per_m2": -3.84, "asymmetry": 0, "Vzz_axis": "along c"}}}, "structure": {"cell": {"a": 3.951, "c": 9.973}, "sites": [["Y", "2a", 0, 0, 0], ["Ni", "2c", 0, 0.5, 0.25], ["Ru", "2d", 0, 0.5, 0.75], ["Si", "4e", 0, 0, 0.3756]], "relaxed_in": "r²SCAN", "starting_structure": "a calculated one, made by putting other elements into a structure from the Materials Project or the Crystallography Open Database and relaxing it with the learned potential PET-OMat"}, "ground_state": {"method": "r²SCAN", "program": "dft", "energy_above_hull_meV_per_atom": 15, "magnetic_order": "none"}, "notes_on_the_results": {"notes": ["By Löwdin's projections, Ru's d orbitals hold 7.58 electrons, and dxy + dx²−y² − (dxz + dyz)/2 − dz² is −0.10, with z along the axis of Vzz. These counts move charge from anions to cations, so they compare only between sites with like neighbours, and to about 0.03 electron. A positive imbalance makes Vzz more positive, but uneven p orbitals, which aren't counted, often outweigh it."]}, "run_times": {"this_property": ["r²SCAN single point with electric field gradients, 2 runs (5 atoms): 27 s (3,087 k-points) and 40 s (5,400 k-points) on 4 vCPUs (AMD EPYC).", "r²SCAN single point (5 atoms, 1,125 k-points): 14 s on 4 vCPUs (AMD EPYC).", "Together these used 5.4 vCPU-minutes."]}}